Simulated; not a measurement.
{"formula": "LaMn4Sb12", "space_group": "Im-3", "property": "orbital make-up of the electronic states", "method": {"name": "r²SCAN, with Löwdin's projections of the states", "program": "our DFT code", "known_error": "In our tests on 61 crystals, our DFT code and VASP agreed within 0.05 eV on a centre and 1 point on a share nine times in ten, but another choice of orbitals often changes a share by 10 to 60% of itself, and typically moves a centre by 0.1 eV, or by 0.3 for an early metal's d and 0.7 for a metal's p."}, "notes": ["Our DFT code projects the states on free atoms' orbitals, made orthogonal by Löwdin's method, and our own script averages over energy, so counts and shares are approximate.", "A shell's centre is the mean energy of the middle 80% of its filled states, over all its element's atoms, and its marks are the means around their 10% and 90% points. Its count includes its share of the bonds, so a formally empty shell has one too.", "Energies are from the Fermi level, and states are counted down to −12 eV, or −17 for La 5d, Sb 5s and Sb 5p. A shell may have gaps between its marks, so its centre is a mean and needn't be a level. Weight in a distant band can pull a mark far out, and the centre too.", "Densities of states are of both spins, and are converged to about 5%, except beside narrow peaks and in dips. Those at the Fermi level are averaged over about 0.1 eV, so beside a steep edge they take in its tail.", "The rest of the states lies in shells that aren't named, such as most elements' outer s, or in no orbital, as between the atoms. Most metals' empty p shells aren't projected on, so their neighbours' counts and shares take in part of that weight.", "The d shell of La is wide enough to take in part of the neighbours' states, so its weight in the filled states and at the Fermi level can be too high.", "The f shell of La is empty in the free atom, so its count is mixed in from other states, and its weight in the filled states and at the Fermi level depends much on the projection.", "These states are calculated without spin–orbit coupling, which would split Sb 5p.", "The remaining notes are on the crystal's structure and ground state.", "r²SCAN can give a metal moments that are too large, or that the real one lacks, and can choose the wrong order."], "caution": "The crystal's structure or ground state is in some doubt; see the notes after the results.", "structure": {"cell": {"a": 9.571}, "sites": [["La", "2a", 0, 0, 0], ["Mn", "8c", 0.25, 0.25, 0.25], ["Sb", "24g", 0, 0.1505, 0.3384]], "relaxed_in": "r²SCAN", "starting_structure": "a calculated one from the Alexandria database"}, "values": {"filled_shells": {"La 5d": {"electrons_per_atom": 2.1, "centre_eV": -2.88, "lower_mark_eV": null, "upper_mark_eV": -0.3}, "La 4f": {"electrons_per_atom": 0.2, "centre_eV": -1.59, "lower_mark_eV": -5.0, "upper_mark_eV": -0.2}, "Mn 3d": {"electrons_per_atom": 5.6, "centre_eV": -3.26, "lower_mark_eV": -4.5, "upper_mark_eV": -1.3}, "Sb 5s": {"electrons_per_atom": 1.7, "centre_eV": -9.57, "lower_mark_eV": -11.6, "upper_mark_eV": -5.1}, "Sb 5p": {"electrons_per_atom": 3.4, "centre_eV": -3.21, "lower_mark_eV": -6.6, "upper_mark_eV": -1.1}}, "states_at_the_fermi_level_per_eV_per_atom": 0.4, "mean_states_per_eV_per_atom_in_ranges_from_the_fermi_level": {"−1.5 to 0 eV": 0.39, "−0.3 to 0 eV": 0.37, "0 to 0.3 eV": 0.65, "0 to 1.5 eV": 0.8}, "shares_at_the_fermi_level_percent": {"Sb 5p": 48, "Mn 3d": 29, "La 5d": 8, "Sb 5s": 6, "La 4f": 2, "the rest": 5}, "states_at_the_fermi_level_per_eV_per_atom_of_its_element": {"La 5d": 0.57, "La 4f": 0.14, "Mn 3d": 0.51, "Sb 5s": 0.036, "Sb 5p": 0.28}}, "ground_state": {"method": "r²SCAN", "program": "our DFT code", "energy_above_hull_meV_per_atom": 86, "magnetic_order": "antiferromagnetic"}, "notes_on_the_results": {"notes": ["Part of La 5d lies far down, among the s bands, which pull its lower mark down to −9.2 eV, so that isn't given as a value.", "Within 1.5 eV of the Fermi level the density of states, per eV and atom and averaged over about 0.1 eV, is highest (1.68) at the upper end of that range. Within 1.5 eV of the Fermi level it is lowest (0.12) at −1.10 eV.", "The remaining notes are on the crystal's structure and ground state.", "In its magnetic order, a distortion strains the crystal by up to 0.3% and shifts atoms by up to 0.02 Å, which is averaged out in the structure that is given."]}, "run_times": {"this_property": ["Our DFT code, r²SCAN single point with density of states (34 atoms, 4×4×4 k-mesh, 7×7×7 k-mesh for the density of states, spin-polarised): 9.3 min on 16 vCPUs (Intel Xeon)."]}}